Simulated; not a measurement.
{"formula": "TlFeNpO6", "space_group": "P-31c", "property": "Mössbauer parameters", "of": {"nucleus": "237Np"}, "method": {"name": "r²SCAN", "program": "dft", "known_error": "In our tests its isomer shifts missed 6 measured ones by 6 mm/s on average, of a range of 92."}, "notes": ["The parameters are for atoms at rest. They are calculated with harder PAW data than usual. Velocities are for the γ ray of 59.54 keV. They are calculated without the U, on the structure and in the magnetic order that r²SCAN+U gave. The coupling is eQVzz, for the ground level's tabulated quadrupole moment Q of +3886 mb (Stone, IAEA, INDC(NDS)-0833, 2021).", "The isomer shift is against NpAl₂, from the density at the nucleus by a straight line that is fitted to the measured shifts of 6 sites. So few sites, of which only one is in a metal, make the known error itself unsure. The one of Np(VI) was missed by 16 mm/s when it was left out of the fit. We haven't compared this nucleus's calculated couplings with measured ones.", "Spin–orbit coupling is left out, which can move the gradients at and beside Tl and Np. In our tests it moved some heavy elements' by next to nothing, and Bi's in Bi₂Se₃ by over half.", "The gradients are those of the magnetic state, whose order, uneven filling of the orbitals or slight distortion can give a site a gradient or an asymmetry that the structure's symmetry forbids.", "The line was fitted to shifts from −57 to +35 mm/s, so one outside that range may be further off.", "The remaining notes are on the crystal's structure and ground state.", "The ground state's moments on neptunium are the spins alone, without the orbital moments that spin–orbit coupling brings. The real moments on neptunium, and their order, may be quite different, or they may vanish.", "In our tests on oxides, the gap in r²SCAN with a U missed measured ones by 0.5 eV on average, and was about as often too wide as too narrow.", "With spin–orbit coupling a gap in r²SCAN+U is usually too narrow, so it needn't be nearer the real one than the gap without.", "r²SCAN+U can choose the wrong magnetic order, or give one to a crystal that really has none."], "caution": "The crystal's structure or ground state is in some doubt; see the notes after the results.", "structure": {"cell": {"a": 5.36, "c": 9.463}, "sites": [["Tl", "2b", 0, 0, 0], ["Fe", "2c", "1/3", "2/3", 0.25], ["Np", "2d", "2/3", "1/3", 0.25], ["O", "12i", 0.0051, 0.3554, 0.1358]], "relaxed_in": "r²SCAN+U (U = 2.5 eV on Fe and 1 eV on Np)", "starting_structure": "a calculated one from the Alexandria database"}, "values": {"sites": {"Np": {"isomer_shift_mm_per_s": -61, "quadrupole_coupling_mm_per_s": null}}}, "ground_state": {"method": "r²SCAN+U", "program": "dft", "energy_above_hull_meV_per_atom": 54, "magnetic_order": "antiferromagnetic", "kind_of_order_is_decided_in_this_method": false}, "notes_on_the_results": {"notes": ["At Np the calculation gives a quadrupole coupling eQVzz of +42.63 mm/s, from Vzz = +21.8 along c and η = 0.56, with Vzz in 10²¹ V/m².", "No quadrupole coupling is given as a value, since the f shell may be partly filled, and this calculation can't be relied on for which of its orbitals are filled.", "No hyperfine field is given, since at Np it usually comes mostly from the 5f electrons' orbital moment, which needs spin–orbit coupling.", "The remaining notes are on the crystal's structure and ground state.", "The magnetic order is undecided, since the lowest states are too close to rank with confidence.", "In its magnetic order, a distortion strains the crystal by up to 0.9% and shifts atoms by up to 0.05 Å, which is averaged out in the structure that is given.", "The electrons with a U may settle in several states, and this is the lowest that a search found in this cell.", "The ground state's band edges weren't searched for again with spin–orbit coupling, so its gap with that may be too wide."]}, "run_times": {"this_property": ["r²SCAN single point, 2 runs (36 atoms, spin-polarised): 32 s (24 k-points) and 2.8 min (90 k-points) on 16 vCPUs (Intel Xeon).", "r²SCAN single point with electric field gradients (36 atoms, 90 k-points, spin-polarised, 800 eV cutoff): 3.1 min on 16 vCPUs (Intel Xeon).", "Together these used 1.7 vCPU-hours."]}}